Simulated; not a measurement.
{"what": "Modifying a surface, as before an etch: added F, on bare VN(100)", "coverage": "1 F atom in the cell, which is 1.5 per nm², or 1/8 for each (1×1) cell of the unreconstructed face", "series": "The coverage changes, through 1, 2, 4, 6, 8, 12 and 16 in the cell.", "method": "Plane-wave PAW DFT in our DFT code, with a smooth cutoff centred on 570 eV, a shifted 4×4 mesh, a dipole correction, and Gaussian smearing of 0.2 eV, extrapolated to zero. Slabs and gases were relaxed in r²SCAN+rVV10. RPBE and rev-vdW-DF2 are single points on the r²SCAN+rVV10 structures and lattice, and of those only rev-vdW-DF2 has dispersion. The cell keeps the untreated lattice, so a modified layer can be strained. Energies have no zero-point, thermal or spin–orbit terms, and none is a barrier. Each slab's energy had a search for lower electronic states, spin-polarised ones included. Each gas is the lowest of a few shapes, in each functional's own lowest spin, which needn't be the measured ground state.", "starting_surface": "V₃₂N₃₂, over 67.0 Å². The slab was cut from the bulk crystal, with 4 atomic layers. The lowest 2 are held at the bulk's places.", "search": "Basin hopping with short anneals, on the learned potentials PET-MAD-XS and PET-MAD-S (1.6), which have no spin, tried 3,740 structures, with the added atoms on the surface, in its bonds and beneath it. The lowest structures with other added elements were also tried here, first on a learned potential. The surface's own atoms could move, but none was added or lost. A structure didn't count if a molecule had come off, if two like added atoms had bonded, if one lay among the held atoms, or if it stood over 6 Å above the starting top. DFT calculated 2 of them and relaxed 2, with PET-MAD-S choosing the optimiser's steps. The lowest in this cell needn't be the real surface's form, nor one that it can reach.", "known_errors": "This surface's values haven't been checked against measurements. On elemental metals, r²SCAN+rVV10 overbound 14 measured adatoms by a mean 12% of their bonds (0.41 eV), and RPBE erred by 5%. Against nine measured enthalpies of reactions among main-group gases, the bare electronic energies were off by a mean 2% (0.16 eV) in r²SCAN+rVV10, 8% in RPBE, 5% in rev-vdW-DF2 and 2% in HSE06. Against four of tungsten's fluorides, which also lack spin–orbit coupling, r²SCAN+rVV10 overbound by a mean 7% (0.9 eV). Removal energies haven't been checked against measurements, and aren't etch rates. They can jump by several eV between coverages, with how well the hole heals. Of about 1,600 whose remaining atoms another calculation also reached, a fifth were over 10% lower with the rest in its lowest known form. RPBE's removal energies can be far below the others'. In one test each on Si, TiN and HfO₂, relaxing the slabs in RPBE at its own volume raised them by 1, 5 and 19% (up to 0.65 eV), which closed under a fifth of that difference. A second search, twice as hard and from another seed, ended over 0.05 eV a cell above or below the first in 3 of 78 plain overlayers, and in 33 of 76 rebuilt layers. Those 33 differed by a median 3% of the mean reaction energy (0.04 eV), and four by over 10%. On the same structures and one k-point, VASP differed from our DFT code by a mean 0.7% in both 173 reaction energies (0.01 eV) and 100 removal energies (0.03 eV). ", "doubts": ["Some of these results are doubtful; see the notes after them."], "lowest_structure_in_r²SCAN+rVV10": "The added atoms lie on the surface, and break none of its back bonds.", "reaction_energies_eV (negative is downhill)": [{"reaction": "1/2 F₂(g) → F(surface)", "mean_from_the_starting_surface": {"r²SCAN+rVV10": -3.69, "RPBE": -3.2, "rev-vdW-DF2": -3.43}, "methods_on_its_sign": "they agree"}, {"reaction": "F(g) → F(surface)", "mean_from_the_starting_surface": {"r²SCAN+rVV10": -4.55, "RPBE": -4.18, "rev-vdW-DF2": -4.61}, "methods_on_its_sign": "they agree"}, {"reaction": "HF(g) → F(surface) + 1/2 H₂(g)", "mean_from_the_starting_surface": {"r²SCAN+rVV10": -0.88, "RPBE": -0.5, "rev-vdW-DF2": -0.72}, "methods_on_its_sign": "they agree"}], "taking_off_an_atom": {"about": "The energy to take one atom of the surface into the gas, alone or with ligands from within 5 Å. PET-MAD-S ranked up to 12 unlike atoms that have enough within that reach, mostly with only their own and the nearest others, and DFT relaxed what the easiest of those left behind. That had no further search, so each value is an upper bound on its reaction's energy in this cell. A lone atom was taken from a modified site. Bonds and moves are net changes, since a like atom can drop into the hole. Only these products were tried.", "from_this_surface": [{"leaves_as": "VF(g)", "its_unpaired_electrons_in_r²SCAN+rVV10": 4, "energy_eV": {"r²SCAN+rVV10": 6.21, "RPBE": 5.28, "rev-vdW-DF2": 6.58}, "methods_on_the_sign": "they agree", "bonds_cut": {"V–N": 5}, "its_ligands": "It had 1 of its 1 ligand already.", "atoms_tried": 4, "largest_move_of_the_rest_Å": 0.27, "doubts": ["Some of these results are doubtful; see the notes after them."], "notes_on_the_results": {"doubts": ["It's magnetic in r²SCAN+rVV10 (34.9 μB over all atoms) but hardly or not at all in rev-vdW-DF2, so that may be r²SCAN's known excess of magnetism.", "In r²SCAN+rVV10 the program warned of: unconfirmed state.", "In RPBE the program warned of: unconfirmed state.", "In rev-vdW-DF2 the program warned of: unconfirmed state."]}}], "from_the_starting_surface": [{"leaves_as": "V(g)", "its_unpaired_electrons_in_r²SCAN+rVV10": 5, "energy_eV": {"r²SCAN+rVV10": 7.63, "RPBE": 6.79, "rev-vdW-DF2": 8.02}, "methods_on_the_sign": "they agree", "bonds_cut": {"V–N": 5}, "atoms_tried": 1, "largest_move_of_the_rest_Å": 0.19, "doubts": ["Some of these results are doubtful; see the notes after them."], "with_the_rest_in_its_lowest_known_form": {"about": "Another calculation reached a lower structure of the remaining atoms, by taking VBr₄ off the surface with added Br (4 in the cell). Getting there from this one may take several hops, which weren't calculated, or only another order of the spins.", "energy_eV": {"r²SCAN+rVV10": 7.47, "RPBE": 6.84, "rev-vdW-DF2": 8.05}, "doubts": ["Some of these results are doubtful; see the notes after them."], "notes_on_the_results": {"doubts": ["It's magnetic in r²SCAN+rVV10 (34.9 μB over all atoms) but hardly or not at all in rev-vdW-DF2, so that may be r²SCAN's known excess of magnetism.", "In r²SCAN+rVV10 the program warned of: unconfirmed state.", "In RPBE the program warned of: unconfirmed state.", "In rev-vdW-DF2 the program warned of: unconfirmed state."]}}, "notes_on_the_results": {"doubts": ["It's magnetic in r²SCAN+rVV10 (34.2 μB over all atoms) but hardly or not at all in rev-vdW-DF2, so that may be r²SCAN's known excess of magnetism.", "In r²SCAN+rVV10 the program warned of: unconfirmed state.", "In RPBE the program warned of: unconfirmed state.", "In rev-vdW-DF2 the program warned of: unconfirmed state."]}}]}, "the_modified_layer": {"about": "All in r²SCAN+rVV10, as means over each group. For the surface's own atoms, two numbers are the values before and after the modification. Bonds are judged by distance. A back bond joins two of the starting surface's atoms, other than H and terminal groups, and counts as broken once it's 25% longer or another atom has gone into it. ICOHP (more negative for a stronger covalent bond, and not a bond energy) and the bond order ICOBI come from our DFT code's own, still provisional projection, and compare only between bonds of the same elements. Bader's charges are left out where their basins are in doubt. Löwdin's depend on the projection, and show only trends.", "added_atoms": [{"atoms": "1 F, bonded to 1 V", "height_over_those_Å": 1.81, "Bader_charge_e": -0.68, "Löwdin_charge_e": -0.5, "F–V": {"length_Å": 1.812, "ICOHP_eV": -5.02, "ICOBI": 0.69}}], "lowest_and_highest_added_atom_over_the_starting_top_Å": [1.88, 1.88], "mean_distance_to_the_nearest_like_added_atom_Å": {"F": 8.18}, "the_surface's_atoms": [{"atoms": "1 V, bonded to 1 F of the added atoms", "rise_Å": 0.27, "Bader_charge_e": [1.71, 1.87], "change_of_Löwdin_charge_e": 0.16, "size_of_the_Hirshfeld_moment_μB": [0.84, 1.2], "back_bonds_an_atom": {"before": 5.0, "kept": 5.0}, "kept_back_bonds": {"to": "N", "length_Å": [2.034, 2.112], "ICOHP_eV": [-3.53, -2.84], "ICOBI": [0.572, 0.425]}}], "broken_back_bonds_in_the_cell": 0, "the_cell's_net_and_summed_absolute_moments_μB": {"before": [5.45, 36.8], "after": [5.38, 37.1], "note": "19.2 of that last sum lies on the held atoms at the slab's back, and not in the modified layer."}}, "levels_eV": {"work_function_before_and_after": {"r²SCAN+rVV10": [3.64, 4.56], "RPBE": [3.5, 4.31], "rev-vdW-DF2": [4.04, 4.79]}, "its_change": {"r²SCAN+rVV10": 0.92, "RPBE": 0.81, "rev-vdW-DF2": 0.75}}, "other_structures": {"others_that_r²SCAN+rVV10_relaxed_to_within_0.01_to_0.2_eV_a_cell": 1}, "structure": {"about": "Relaxed in r²SCAN+rVV10, in Cartesian Å, and without its 32 deepest atoms.", "cell": [[8.183, 0.0, 0.0], [0.0, 8.183, 0.0], [0.0, 0.0, 26.0]], "added": ["F 4.13 0.02 10.22"], "others": ["V 4.11 8.17 8.41", "N 6.16 4.11 8.37", "N 4.12 6.11 8.34", "N 8.15 2.02 8.33", "N 2.00 8.16 8.32", "N 2.04 4.11 8.31", "N 4.12 2.06 8.29", "N 8.16 6.15 8.27", "N 6.18 8.15 8.25", "V 2.02 2.04 8.18", "V 2.09 6.16 8.13", "V 8.18 4.10 8.13", "V 4.15 4.08 8.13", "V 6.16 2.09 8.12", "V 6.11 6.12 8.08", "V 0.00 8.15 8.07", "V 6.16 4.04 6.30", "V 4.03 6.20 6.29", "V 2.10 8.16 6.23", "V 4.04 2.03 6.22", "V 8.16 2.08 6.21", "N 2.00 6.12 6.20", "N 6.11 2.00 6.19", "N 0.01 0.01 6.19", "N 4.07 4.10 6.19", "N 4.10 0.02 6.18", "V 6.10 8.13 6.17", "N 6.08 6.09 6.16", "N 2.01 2.02 6.16", "V 2.01 4.06 6.16", "N 8.16 4.10 6.16", "V 8.12 6.14 6.14"]}, "notes_on_the_results": {"doubts": ["It's magnetic in r²SCAN+rVV10 (37.1 μB over all atoms) but hardly or not at all in rev-vdW-DF2, so that may be r²SCAN's known excess of magnetism.", "In r²SCAN+rVV10 the program warned of: unconfirmed state.", "In RPBE the program warned of: unconfirmed state.", "In rev-vdW-DF2 the program warned of: unconfirmed state.", "Of the starting surface: It's magnetic in r²SCAN+rVV10 (36.8 μB over all atoms) but hardly or not at all in rev-vdW-DF2, so that may be r²SCAN's known excess of magnetism.", "Of the starting surface: In r²SCAN+rVV10 the program warned of: unconfirmed state.", "Of the starting surface: In RPBE the program warned of: unconfirmed state.", "Of the starting surface: In rev-vdW-DF2 the program warned of: unconfirmed state."]}, "run_times": ["r²SCAN+rVV10 relaxation of the starting surface in our DFT code, with other functionals' single points (64 atoms): 5,488 s on 16 vCPUs (AMD EPYC).", "r²SCAN+rVV10 relaxations of a gas in our DFT code, with other functionals' single points, 6 runs (1 to 2 atoms): 29 to 2,830 s each on 8 vCPUs (AMD EPYC, AMD EPYC 9755).", "relaxations with the treatment undone, on the learned potential PET-MAD-S (1.6): 33 s on 32 vCPUs (Intel Xeon 6975P-C).", "r²SCAN+rVV10 relaxations of the surfaces that products leave behind, in our DFT code, with other functionals' single points, 2 runs (63 atoms): 2,142 to 2,286 s each on 32 vCPUs (AMD EPYC).", "basin hopping on the learned potentials PET-MAD-XS and PET-MAD-S (1.6), 2 runs (65 atoms): 495 to 697 s each on 16 vCPUs (Intel Xeon).", "r²SCAN+rVV10 relaxations of a coverage's candidates in our DFT code, with other functionals' single points (65 atoms): 3,405 s on 32 vCPUs (AMD EPYC).", "relaxations with a learned potential, and not DFT, 2 runs (65 atoms): 1 s each on one shared H100.", "a look for atoms to remove, on the learned potential PET-MAD-S (1.6): 26 s on 32 vCPUs (AMD EPYC 9755)."]}